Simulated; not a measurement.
{"formula": "AgTiWO6", "space_group": "C2/c", "property": "band gap and magnetic moments under pressure", "method": {"name": "r²SCAN, from cells of slightly less and more volume with the shape and atoms relaxed, at 0 K", "program": "dft", "known_error": "In our tests of r²SCAN on nine mostly stiff crystals without moments, the gap's dE/d ln V was on average 1.0 eV from the measured one and its dE/dP 7 meV per GPa, though a soft crystal's error per GPa can be many times that, and those tests say nothing of a magnet's slopes."}, "notes": ["The slopes leave out spin–orbit coupling, which can change them.", "The remaining notes are on the crystal's structure and ground state.", "r²SCAN can choose the wrong magnetic order, or give one to a crystal that really has none."], "caution": "Some of these results are doubtful; see the notes after them.", "structure": {"cell": {"a": 5.068, "b": 9.026, "c": 9.503, "beta": 92.33}, "sites": [["Ag", "4a", 0, 0, 0], ["Ti", "4e", 0, 0.3596, 0.25], ["W", "4e", 0, 0.692, 0.25], ["O", "8f", 0.148, 0.4688, 0.8581], ["O", "8f", 0.1847, 0.1581, 0.8645], ["O", "8f", 0.1995, 0.2189, 0.358]], "relaxed_in": "r²SCAN", "starting_structure": "a calculated one from the Alexandria database"}, "values": {"gap_slope_with_pressure_meV_per_GPa": 6.7, "gap_slope_with_log_volume_eV": -0.58, "least_direct_gap_slope_with_log_volume_eV": null, "log_moment_slope_with_log_volume": 0.21, "hydrostatic_bulk_modulus_GPa": 86.7}, "ground_state": {"method": "r²SCAN", "program": "dft", "energy_above_hull_meV_per_atom": 69, "band_gap_eV": 0.47, "band_gap_with_spin_orbit_eV": 0.47, "magnetic_order": "antiferromagnetic", "kind_of_order_is_decided_in_this_method": false}, "notes_on_the_results": {"notes": ["With 2% less and more volume (steps of 0.02 in ln V), and the shape and atoms relaxed, in the same magnetic order, the pressure changes by +1.88 and −1.59 GPa, which is a bulk modulus of 86.7 GPa. Each 1% of volume changes a by 0.09%, b by 0.20% and c by 0.72%, and the angles too.", "The r²SCAN gap changes by +11 meV when squeezed and by −12 meV when stretched, so dE/d ln V is −0.58 eV and dE/dP is 6.7 meV per GPa.", "The least direct gap changes by +3 meV when squeezed and by −12 meV when stretched. Those make no single slope. The squeezed side alone gives a dE/d ln V of −0.17 eV and the stretched side −0.58, and neither counts as a result.", "The integral of the spin density's size, which is 0.10 μB per atom, changes by −0.46% when squeezed and by +0.39% when stretched, so d ln m/d ln V is 0.21.", "Its elastic constants didn't settle whether the structure is mechanically stable, and these results are for it with its symmetry kept.", "A slope of under 1 eV in the volume is within the method's error, so even its sign is unsure.", "The remaining notes are on the crystal's structure and ground state.", "The crystal's relaxation began in space group P-31c with 18 atoms in the primitive cell, and didn't keep that symmetry.", "The magnetic order is undecided, since the states that were compared may fill their orbitals differently.", "Against the structure on which the magnetic orders were first compared, the lowest one's relaxation strains the crystal by up to 2.4% and shifts atoms by up to 0.33 Å.", "Without a U, the gap in r²SCAN of a compound with moments on an open d shell can be several times too narrow."]}, "run_times": {"this_property": ["r²SCAN relaxation in a fixed cell, 7 runs (36 atoms, 90 k-points, spin-polarised): from 45 s (1 step) to 2.1 min (7 steps) on 16 vCPUs (AMD EPYC), summing to 11 min.", "r²SCAN single point with band energies, 3 runs (36 atoms, 90 k-points, bands at 60 k-points, spin-polarised): 58 to 68 s each on 16 vCPUs (AMD EPYC), summing to 3.2 min.", "Together these used 3.7 vCPU-hours."]}}